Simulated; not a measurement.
{"material": "amorphous SiO₂/largely crystalline HfO₂ with an oxide layer of 50% B and 50% La", "family": "dipole layers between amorphous silica and largely crystalline hafnia", "design": {"dopant": "B", "codopant": "La", "share": 50}, "added_cations_1e14_per_cm2": {"B": 3.63, "La": 3.63}, "method": "Learned potentials made this structure. NEP89 quenched the two films, and PET-MAD relaxed them, and then, with every mass set to 25 u, melted the middle of the stack at 5000 K, held it at 3200 K for 4.5 ps, cooled it to 1400 K in 9 ps and then to 100 K, and relaxed it. r²SCAN at 500 eV (PAW, Γ point, dipole correction) then relaxed it for up to 12 steps, towards 0.12 eV/Å. Atoms tagged 0 stayed where the potentials put them, and those tagged 2 moved as one body. The undoped stacks' and crystalline oxides' values were calculated beforehand in the DFT code, with the same PAW files. A threshold shift is the vacuum step of a blank, which is the same stack with a layer of HfO₂, less this stack's.", "check_against_measurements": "This method missed its check: for six elements, differences between mean shifts were 0.32 V off, where 0.25 was allowed and predicting no change gives 0.44. That supports a large change's direction, and not its size. The other quantities are unchecked.", "limits": "There is no silicon channel, gate metal or fixed charge, and the layer was put at the interface by hand. The potentials have no explicit long-range electrostatics. PET-MAD's energies favour large dipoles more than r²SCAN's do, so it probably exaggerates differences between layers. The slab's free faces can set its gap. The melt's height is fixed by an assumed volume for each oxide, which the added thickness mostly repeats.", "note": "This is one small glass. Its step scatters from glass to glass by 0.6 to 1.2 V, depending on the layer, so only the mean of many is a prediction. A state's shares are as the DFT code divides it among the atoms, and another division would give other shares.", "zero_of_the_shifts": "The blank only adds HfO₂ to HfO₂, which should shift nothing, yet its vacuum step lies 0.26 ± 0.05 V from that of the stack with no layer, for an unknown cause. So the zero of these shifts is unsure by about that much, and those from the blank were mostly more negative than the measured ones.", "threshold_shift_of_all_cells_V": {"mean": -0.439, "standard_error": 0.071, "cells": 127, "mean_from_the_stack_with_no_layer": -0.179}, "r2SCAN": {"vacuum_step_hafnia_less_silica_eV": -1.721, "slab_gap_eV": 3.474, "highest_filled_state_shares": {"O": 0.95, "Si": 0.03, "Hf": 0.01, "B": 0.0, "La": 0.01}, "lowest_empty_state_shares": {"O": 0.45, "Si": 0.0, "Hf": 0.55, "B": 0.0, "La": 0.0}, "threshold_shift_V": 0.113, "largest_force_left_eV_per_angstrom": 0.075, "dopants": {"B": {"effective_coordination_number": 2.96, "oxygen_bond_angstrom": 1.367, "share_of_its_oxygens_on_Si": 0.36, "share_of_its_oxygens_on_Hf": 0.36}, "La": {"effective_coordination_number": 5.54, "oxygen_bond_angstrom": 2.426, "share_of_its_oxygens_on_Si": 0.7, "share_of_its_oxygens_on_Hf": 0.35}}, "Si_O_Si_bridges": 39, "oxygens_on_one_Si": 18, "O_O_bonds": 0}, "structure_from_the_learned_potentials": {"cell_angstrom": [10.5, 10.5, 29.0], "elements": "O O O Si O Si O Si O O O Si Si O Si O Si O O Si O O O Si Si O O O Si Si O Si O Si O Si O Si O Si O O Si O Si O O O O Si O O O O O O O O O O Si O Si O Si O O O O O Si O Hf Hf O Hf O O O O O O Hf O Hf Hf O Hf O Hf O O O O O Hf Hf Hf O O Hf O Hf O O O O Hf Hf O O O Hf O O O Hf O O Hf O O O Hf O O O O O O Hf O Hf O O O Hf O O Hf O O Hf O B O La O La O B O B O O O B O La O La O O O", "tags": "11101001101000111110100100000011100101010110010010110101001111001000111022211212212212111122111211121212112121212212112221222121211121221212122111111111111111111111", "positions_angstrom": [[2.287, 3.554, 10.587], [3.045, 0.459, 12.091], [4.603, 0.251, 9.879], [3.048, 6.274, 8.519], [5.657, 5.527, 9.752], [3.704, 4.766, 6.054], [3.866, 1.414, 7.564], [3.278, 0.168, 13.674], [5.89, 1.646, 12.991], [5.513, 8.206, 5.439], [9.879, 5.408, 14.231], [8.765, 9.824, 6.372], [5.03, 0.634, 8.381], [2.208, 0.648, 5.615], [3.593, 9.952, 10.877], [7.138, 10.476, 14.25], [5.632, 7.033, 9.07], [9.123, 7.707, 11.101], [8.399, 1.522, 9.924], [8.962, 6.721, 6.563], [7.091, 6.416, 17.391], [8.94, 5.704, 7.842], [10.147, 10.12, 5.527], [2.556, 5.007, 11.335], [7.987, 1.631, 8.358], [7.657, 6.452, 5.592], [0.04, 3.918, 9.0], [5.44, 9.821, 7.489], [5.764, 9.775, 5.882], [8.961, 4.293, 8.639], [4.091, 8.609, 11.534], [7.64, 8.881, 13.969], [1.4, 1.62, 8.96], [3.611, 1.467, 5.964], [2.461, 5.691, 5.451], [7.549, 7.625, 11.273], [8.666, 0.412, 7.561], [9.608, 1.031, 10.86], [1.766, 6.825, 7.698], [1.19, 0.009, 9.082], [6.324, 6.992, 7.636], [8.066, 4.47, 9.974], [8.364, 7.344, 17.662], [6.371, 1.542, 8.431], [6.106, 6.777, 6.031], [9.362, 0.385, 12.29], [8.414, 3.063, 7.709], [5.112, 5.533, 5.628], [2.256, 9.685, 9.966], [1.471, 6.856, 6.089], [6.596, 7.947, 9.994], [10.365, 10.305, 10.038], [4.819, 0.511, 5.287], [3.887, 5.356, 12.121], [8.879, 8.308, 6.968], [7.057, 6.115, 11.835], [3.632, 4.993, 7.674], [3.628, 3.132, 5.641], [2.444, 5.967, 10.002], [6.352, 3.857, 16.683], [0.735, 4.645, 13.929], [7.05, 8.663, 12.423], [1.202, 9.896, 6.034], [1.726, 8.403, 5.554], [6.721, 4.852, 10.803], [1.096, 9.805, 7.638], [4.09, 7.516, 8.717], [7.354, 10.024, 5.555], [6.228, 3.558, 11.628], [7.622, 3.194, 13.561], [0.99, 2.918, 9.886], [10.402, 6.494, 5.821], [4.104, 9.42, 23.279], [9.361, 9.415, 23.291], [5.251, 0.667, 23.713], [3.523, 9.846, 19.391], [1.356, 4.411, 20.088], [0.325, 2.415, 21.894], [7.583, 8.802, 17.81], [5.577, 5.919, 21.894], [5.247, 4.17, 23.708], [1.995, 6.162, 17.631], [4.1, 5.916, 23.278], [8.107, 2.415, 21.708], [5.68, 7.709, 18.446], [1.442, 0.667, 22.176], [6.505, 3.741, 19.884], [3.654, 5.486, 16.11], [0.433, 1.037, 16.163], [10.029, 5.639, 19.993], [0.328, 9.416, 21.896], [8.102, 5.918, 21.707], [1.744, 0.73, 20.0], [1.969, 4.681, 15.094], [1.156, 7.144, 19.869], [1.437, 7.666, 22.172], [5.224, 3.26, 18.337], [2.502, 2.636, 19.576], [3.921, 7.812, 19.726], [2.811, 0.672, 23.652], [1.898, 2.607, 15.832], [0.004, 7.661, 23.706], [0.806, 7.812, 17.623], [5.247, 7.667, 23.709], [4.142, 1.575, 18.995], [7.03, 0.586, 20.108], [8.065, 0.667, 23.669], [2.962, 6.035, 19.428], [4.102, 2.416, 23.281], [3.843, 4.171, 19.548], [2.85, 5.913, 21.689], [10.059, 9.246, 18.441], [1.438, 4.165, 22.174], [2.856, 9.428, 21.691], [3.618, 3.516, 16.784], [5.582, 9.42, 21.899], [8.077, 2.432, 19.603], [4.526, 6.06, 17.904], [2.808, 4.168, 23.647], [9.359, 2.412, 23.291], [0.322, 5.914, 21.891], [9.017, 7.078, 19.164], [8.062, 7.667, 23.664], [6.692, 4.167, 22.19], [0.004, 4.164, 23.708], [6.937, 7.672, 14.73], [2.855, 2.414, 21.69], [9.27, 4.004, 19.346], [2.808, 7.669, 23.641], [2.082, 9.523, 18.095], [8.258, 9.578, 19.577], [6.762, 7.994, 20.094], [9.356, 5.913, 23.29], [3.28, 7.39, 15.103], [8.061, 4.166, 23.664], [8.111, 9.424, 21.708], [0.561, 0.507, 18.122], [0.008, 0.664, 23.711], [5.15, 5.502, 14.879], [6.697, 0.668, 22.193], [4.924, 9.484, 18.098], [5.581, 2.417, 21.9], [6.692, 7.668, 22.191], [0.556, 3.0, 14.199], [6.628, 2.824, 12.746], [1.314, 5.139, 12.45], [7.652, 5.322, 15.107], [1.264, 8.421, 15.812], [4.82, 7.162, 13.209], [1.451, 2.429, 17.906], [7.355, 2.944, 16.85], [0.076, 2.307, 11.085], [5.961, 0.499, 13.715], [2.39, 9.288, 13.94], [9.43, 0.943, 19.249], [2.905, 1.349, 14.688], [2.331, 8.358, 15.023], [8.512, 2.994, 16.187], [9.235, 1.529, 14.489], [9.238, 8.962, 14.056], [0.115, 8.777, 12.319], [4.842, 10.234, 13.928], [7.031, 2.04, 17.871], [9.613, 7.072, 16.708]]}, "structure_after_r2SCAN": {"cell_angstrom": [10.5, 10.5, 29.0], "elements": "O O O Si O Si O Si O O O Si Si O Si O Si O O Si O O O Si Si O O O Si Si O Si O Si O Si O Si O Si O O Si O Si O O O O Si O O O O O O O O O O Si O Si O Si O O O O O Si O Hf Hf O Hf O O O O O O Hf O Hf Hf O Hf O Hf O O O O O Hf Hf Hf O O Hf O Hf O O O O Hf Hf O O O Hf O O O Hf O O Hf O O O Hf O O O O O O Hf O Hf O O O Hf O O Hf O O Hf O B O La O La O B O B O O O B O La O La O O O", "tags": "11101001101000111110100100000011100101010110010010110101001111001000111022211212212212111122111211121212112121212212112221222121211121221212122111111111111111111111", "positions_angstrom": [[2.33, 3.542, 10.519], [3.044, 0.526, 12.022], [4.612, 0.257, 9.874], [3.048, 6.274, 8.519], [5.646, 5.541, 9.741], [3.704, 4.766, 6.054], [3.866, 1.414, 7.564], [3.262, 0.215, 13.594], [5.831, 1.656, 12.927], [5.513, 8.206, 5.439], [9.813, 5.409, 14.079], [8.765, 9.824, 6.372], [5.03, 0.634, 8.381], [2.208, 0.648, 5.615], [3.57, 9.981, 10.842], [7.095, 10.506, 14.191], [5.626, 7.041, 9.059], [9.124, 7.695, 11.065], [8.397, 1.554, 9.923], [8.962, 6.721, 6.563], [7.009, 6.422, 17.25], [8.94, 5.704, 7.842], [10.147, 10.12, 5.527], [2.547, 4.993, 11.284], [7.987, 1.631, 8.358], [7.657, 6.452, 5.592], [0.04, 3.918, 9.0], [5.44, 9.821, 7.489], [5.764, 9.775, 5.882], [8.961, 4.293, 8.639], [4.04, 8.632, 11.498], [7.61, 8.918, 13.912], [1.396, 1.628, 8.916], [3.611, 1.467, 5.964], [2.461, 5.691, 5.451], [7.554, 7.638, 11.235], [8.666, 0.412, 7.561], [9.617, 1.054, 10.829], [1.766, 6.825, 7.698], [1.179, 0.026, 9.062], [6.324, 6.992, 7.636], [8.063, 4.479, 9.97], [8.267, 7.381, 17.444], [6.371, 1.542, 8.431], [6.106, 6.777, 6.031], [9.347, 0.403, 12.249], [8.414, 3.063, 7.709], [5.112, 5.533, 5.628], [2.244, 9.706, 9.94], [1.471, 6.856, 6.089], [6.59, 7.962, 9.972], [10.349, 10.325, 10.003], [4.819, 0.511, 5.287], [3.852, 5.355, 12.097], [8.879, 8.308, 6.968], [7.055, 6.132, 11.814], [3.632, 4.993, 7.674], [3.628, 3.132, 5.641], [2.423, 5.977, 9.982], [6.282, 3.871, 16.472], [0.663, 4.64, 13.784], [7.054, 8.704, 12.358], [1.202, 9.896, 6.034], [1.726, 8.403, 5.554], [6.711, 4.863, 10.779], [1.096, 9.805, 7.638], [4.09, 7.516, 8.717], [7.354, 10.024, 5.555], [6.18, 3.574, 11.58], [7.584, 3.181, 13.482], [1.009, 2.922, 9.854], [10.402, 6.494, 5.821], [4.043, 9.48, 23.049], [9.3, 9.475, 23.062], [5.19, 0.727, 23.483], [3.45, 9.898, 19.143], [1.293, 4.476, 19.867], [0.264, 2.475, 21.665], [7.487, 8.839, 17.582], [5.515, 5.979, 21.664], [5.186, 4.23, 23.479], [1.874, 6.19, 17.46], [4.039, 5.976, 23.049], [8.046, 2.475, 21.478], [5.598, 7.76, 18.227], [1.381, 0.727, 21.947], [6.446, 3.798, 19.675], [3.566, 5.527, 15.924], [0.402, 1.038, 15.992], [9.958, 5.694, 19.776], [0.266, 9.477, 21.666], [8.041, 5.979, 21.478], [1.676, 0.79, 19.782], [1.888, 4.713, 14.942], [1.094, 7.226, 19.679], [1.376, 7.726, 21.943], [5.149, 3.304, 18.122], [2.434, 2.702, 19.352], [3.865, 7.875, 19.521], [2.75, 0.732, 23.422], [1.833, 2.65, 15.678], [-0.057, 7.721, 23.477], [0.684, 7.839, 17.424], [5.185, 7.727, 23.48], [4.063, 1.619, 18.774], [6.945, 0.644, 19.89], [8.004, 0.727, 23.44], [2.892, 6.093, 19.222], [4.04, 2.476, 23.051], [3.778, 4.225, 19.343], [2.789, 5.974, 21.46], [9.945, 9.317, 18.187], [1.377, 4.225, 21.944], [2.794, 9.488, 21.462], [3.539, 3.562, 16.64], [5.521, 9.48, 21.67], [8.007, 2.484, 19.383], [4.427, 6.118, 17.706], [2.746, 4.228, 23.418], [9.298, 2.473, 23.061], [0.261, 5.974, 21.661], [8.984, 7.143, 18.928], [8.0, 7.728, 23.435], [6.631, 4.228, 21.96], [-0.057, 4.224, 23.479], [6.891, 7.716, 14.664], [2.793, 2.475, 21.461], [9.204, 4.059, 19.163], [2.747, 7.729, 23.412], [1.982, 9.547, 17.892], [8.172, 9.643, 19.342], [6.698, 8.048, 19.87], [9.295, 5.973, 23.06], [3.238, 7.444, 14.98], [8.0, 4.226, 23.434], [8.05, 9.485, 21.479], [0.49, 0.549, 17.949], [-0.053, 0.724, 23.482], [5.086, 5.526, 14.753], [6.635, 0.728, 21.964], [4.832, 9.527, 17.842], [5.52, 2.477, 21.671], [6.63, 7.728, 21.961], [0.493, 3.004, 14.063], [6.573, 2.825, 12.682], [1.256, 5.116, 12.324], [7.616, 5.334, 14.955], [1.156, 8.398, 15.605], [4.825, 7.197, 13.109], [1.341, 2.493, 17.722], [7.292, 2.977, 16.68], [0.115, 2.299, 11.061], [5.919, 0.515, 13.652], [2.347, 9.364, 13.853], [9.36, 0.995, 19.074], [2.901, 1.404, 14.595], [2.275, 8.395, 14.888], [8.486, 3.052, 16.095], [9.177, 1.515, 14.41], [9.202, 9.013, 14.015], [0.097, 8.802, 12.269], [4.808, 10.242, 13.873], [6.942, 2.056, 17.677], [9.5, 7.094, 16.478]]}, "run_times": ["melt and quench of 2 cells with the learned potential PET-MAD, 64 runs (164 atoms): 2,577 to 6,967 s each on 4 vCPUs (AMD EPYC, Intel Xeon).", "r²SCAN relaxation, 128 runs (164 atoms): 108 to 1,309 s each on 16 vCPUs (AMD EPYC, Intel Xeon).", "HSE06 single point, 4 runs (164 atoms): 462 to 639 s each on 16 vCPUs (AMD EPYC)."]}